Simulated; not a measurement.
{"series": "A molecule breaks one of a surface atom's bonds (the etchant: H₂O; the proton's relay: H₂O; the surface: β-Si₃N₄(0001) with 6.0 NH₂ and 6.0 NH per nm²; the site: 1; the atom's end groups at first: F; the kind of bond: one to the solid; the earlier steps' gas: HF)", "what_changes": "the number of earlier steps on that atom", "about": "These values are gathered from the members' own records, and the series may have further members that aren't given here. A pair of members is compared in the methods that have both. The methods disagree on it if two put it in opposite orders, each by more than any stated margin, and it's otherwise too close to tell if one is within that margin. Signs are counted likewise. A percentage is null where the mean size is within the margin. Agreement between methods doesn't show that they're right.", "quantities": [{"quantity": "the barrier from the lowest earlier minimum on the surface to the saddle, in eV", "methods_and_checks": ["Plane-wave PAW DFT on slabs in the DFT code, with no zero-point terms. A learned potential proposed the structures, r²SCAN+rVV10 converged them, and any other method is a single point on those. Where 17 saddles from the same search were set against experiments, mostly for small molecules on silicon and metals, r²SCAN+rVV10's energy from the gas was off by 0.38 eV on average (70% of their mean size), and too low in 16. Against seven measured activation energies of eliminations from silanes, halodisilanes and germanes in the gas, r²SCAN+rVV10 with zero-point terms was off by 0.18 eV on average (8%), and missed our mark on the changes between like reactions (0.28 eV off, or about 100% of their mean size). On those molecules ωB97M-V (7%) and CCSD(T) (5%) met our marks. The highest step of one atom's removal didn't predict the measured activation energies of eight whole etches of Si and SiO₂, and missed our mark. Three of those, all by halogens or their atoms, had a stage for which no path to a stable product was found, and the other five were off by 0.8 eV on average (about 80%). RPBE has no dispersion term, so can put a state that dispersion binds, as it does a large adsorbed molecule, far too high. The methods' agreement is therefore also counted without it. A value “on a cluster” is a hybrid's on the slab, corrected to the named method on a cluster that is cut from it, and so isn't independent of that hybrid's."], "members": [{"member": "0, (*N)₂(*NH)SiF, bond to *NH (a back bond)", "note": "Its own record lists a doubt. The bond may stay as a dative one, so this is an addition across it.", "r²SCAN+rVV10": 1.67, "CCSD(T) on a cluster": 1.86, "HSE06-D3(BJ)": 1.83, "rev-vdW-DF2": 1.69, "RPBE": 2.15, "ωB97M-V": 1.77}, {"member": "2, (*N)SiF₃, bond to *N (a back bond)", "note": "Its own record lists a doubt. It counts from a form of the surface 0.13 eV below the prepared one.", "r²SCAN+rVV10": 0.98, "CCSD(T) on a cluster": 1.27, "HSE06-D3(BJ)": 1.15, "rev-vdW-DF2": 0.98, "RPBE": 1.38, "ωB97M-V": 1.2}], "agreement": {"margin": 0.03, "all methods but CCSD(T) on a cluster and RPBE": {"on_each_member's_sign": {"agree": 2, "disagree": 0}, "on_each_pair's_order": {"agree": 1, "disagree": 0}}, "all methods": {"on_each_member's_sign": {"agree": 2, "disagree": 0}, "on_each_pair's_order": {"agree": 1, "disagree": 0}}, "HSE06-D3(BJ) against r²SCAN+rVV10": {"on_each_member's_sign": {"agree": 2, "disagree": 0}, "on_each_pair's_order": {"agree": 1, "disagree": 0}, "mean_difference": 0.165, "mean_absolute_difference_as_percent_of_the_mean_size": 12.5, "mean_absolute_difference_in_changes_between_members_as_percent_of_their_mean_size": 1.4}, "rev-vdW-DF2 against r²SCAN+rVV10": {"on_each_member's_sign": {"agree": 2, "disagree": 0}, "on_each_pair's_order": {"agree": 1, "disagree": 0}, "mean_difference": 0.01, "mean_absolute_difference_as_percent_of_the_mean_size": 0.8, "mean_absolute_difference_in_changes_between_members_as_percent_of_their_mean_size": 2.9}, "ωB97M-V against r²SCAN+rVV10": {"on_each_member's_sign": {"agree": 2, "disagree": 0}, "on_each_pair's_order": {"agree": 1, "disagree": 0}, "mean_difference": 0.16, "mean_absolute_difference_as_percent_of_the_mean_size": 12.1, "mean_absolute_difference_in_changes_between_members_as_percent_of_their_mean_size": 17.4}, "CCSD(T) on a cluster against r²SCAN+rVV10": {"on_each_member's_sign": {"agree": 2, "disagree": 0}, "on_each_pair's_order": {"agree": 1, "disagree": 0}, "mean_difference": 0.24, "mean_absolute_difference_as_percent_of_the_mean_size": 18.1, "mean_absolute_difference_in_changes_between_members_as_percent_of_their_mean_size": 14.5}, "RPBE against r²SCAN+rVV10": {"on_each_member's_sign": {"agree": 2, "disagree": 0}, "on_each_pair's_order": {"agree": 1, "disagree": 0}, "mean_difference": 0.44, "mean_absolute_difference_as_percent_of_the_mean_size": 33.2, "mean_absolute_difference_in_changes_between_members_as_percent_of_their_mean_size": 11.6}}}, {"quantity": "the largest rise on the whole way from the reactants to the products, any desorption included, in eV", "methods_and_checks": ["Plane-wave PAW DFT on slabs in the DFT code, with no zero-point terms. A learned potential proposed the structures, r²SCAN+rVV10 converged them, and any other method is a single point on those. Where 17 saddles from the same search were set against experiments, mostly for small molecules on silicon and metals, r²SCAN+rVV10's energy from the gas was off by 0.38 eV on average (70% of their mean size), and too low in 16. Against seven measured activation energies of eliminations from silanes, halodisilanes and germanes in the gas, r²SCAN+rVV10 with zero-point terms was off by 0.18 eV on average (8%), and missed our mark on the changes between like reactions (0.28 eV off, or about 100% of their mean size). On those molecules ωB97M-V (7%) and CCSD(T) (5%) met our marks. The highest step of one atom's removal didn't predict the measured activation energies of eight whole etches of Si and SiO₂, and missed our mark. Three of those, all by halogens or their atoms, had a stage for which no path to a stable product was found, and the other five were off by 0.8 eV on average (about 80%). RPBE has no dispersion term, so can put a state that dispersion binds, as it does a large adsorbed molecule, far too high. The methods' agreement is therefore also counted without it. A value “on a cluster” is a hybrid's on the slab, corrected to the named method on a cluster that is cut from it, and so isn't independent of that hybrid's."], "members": [{"member": "0, (*N)₂(*NH)SiF, bond to *NH (a back bond)", "note": "Its own record lists a doubt. The bond may stay as a dative one, so this is an addition across it.", "r²SCAN+rVV10": 1.67, "CCSD(T) on a cluster": 1.86, "HSE06-D3(BJ)": 1.83, "rev-vdW-DF2": 1.69, "RPBE": 2.15, "ωB97M-V": 1.77}, {"member": "2, (*N)SiF₃, bond to *N (a back bond)", "note": "Its own record lists a doubt. It counts from a form of the surface 0.13 eV below the prepared one. It includes the relay's own desorption.", "r²SCAN+rVV10": 1.44, "CCSD(T) on a cluster": 1.28, "HSE06-D3(BJ)": 1.38, "rev-vdW-DF2": 1.23, "RPBE": 1.38, "ωB97M-V": 1.37}], "agreement": {"margin": 0.03, "all methods but CCSD(T) on a cluster and RPBE": {"on_each_member's_sign": {"agree": 2, "disagree": 0}, "on_each_pair's_order": {"agree": 1, "disagree": 0}}, "all methods": {"on_each_member's_sign": {"agree": 2, "disagree": 0}, "on_each_pair's_order": {"agree": 1, "disagree": 0}}, "HSE06-D3(BJ) against r²SCAN+rVV10": {"on_each_member's_sign": {"agree": 2, "disagree": 0}, "on_each_pair's_order": {"agree": 1, "disagree": 0}, "mean_difference": 0.05, "mean_absolute_difference_as_percent_of_the_mean_size": 7.1, "mean_absolute_difference_in_changes_between_members_as_percent_of_their_mean_size": 95.7}, "rev-vdW-DF2 against r²SCAN+rVV10": {"on_each_member's_sign": {"agree": 2, "disagree": 0}, "on_each_pair's_order": {"agree": 1, "disagree": 0}, "mean_difference": -0.095, "mean_absolute_difference_as_percent_of_the_mean_size": 7.4, "mean_absolute_difference_in_changes_between_members_as_percent_of_their_mean_size": 100.0}, "ωB97M-V against r²SCAN+rVV10": {"on_each_member's_sign": {"agree": 2, "disagree": 0}, "on_each_pair's_order": {"agree": 1, "disagree": 0}, "mean_difference": 0.015, "mean_absolute_difference_as_percent_of_the_mean_size": 5.5, "mean_absolute_difference_in_changes_between_members_as_percent_of_their_mean_size": 73.9}, "CCSD(T) on a cluster against r²SCAN+rVV10": {"on_each_member's_sign": {"agree": 2, "disagree": 0}, "on_each_pair's_order": {"agree": 1, "disagree": 0}, "mean_difference": 0.015, "mean_absolute_difference_as_percent_of_the_mean_size": 11.3, "mean_absolute_difference_in_changes_between_members_as_percent_of_their_mean_size": 152.2}, "RPBE against r²SCAN+rVV10": {"on_each_member's_sign": {"agree": 2, "disagree": 0}, "on_each_pair's_order": {"agree": 1, "disagree": 0}, "mean_difference": 0.21, "mean_absolute_difference_as_percent_of_the_mean_size": 17.4, "mean_absolute_difference_in_changes_between_members_as_percent_of_their_mean_size": 234.8}}}, {"quantity": "the saddle's energy from the gas, in eV", "methods_and_checks": ["Plane-wave PAW DFT on slabs in the DFT code, with no zero-point terms. A learned potential proposed the structures, r²SCAN+rVV10 converged them, and any other method is a single point on those. Where 17 saddles from the same search were set against experiments, mostly for small molecules on silicon and metals, r²SCAN+rVV10's energy from the gas was off by 0.38 eV on average (70% of their mean size), and too low in 16. Against seven measured activation energies of eliminations from silanes, halodisilanes and germanes in the gas, r²SCAN+rVV10 with zero-point terms was off by 0.18 eV on average (8%), and missed our mark on the changes between like reactions (0.28 eV off, or about 100% of their mean size). On those molecules ωB97M-V (7%) and CCSD(T) (5%) met our marks. The highest step of one atom's removal didn't predict the measured activation energies of eight whole etches of Si and SiO₂, and missed our mark. Three of those, all by halogens or their atoms, had a stage for which no path to a stable product was found, and the other five were off by 0.8 eV on average (about 80%). RPBE has no dispersion term, so can put a state that dispersion binds, as it does a large adsorbed molecule, far too high. The methods' agreement is therefore also counted without it. A value “on a cluster” is a hybrid's on the slab, corrected to the named method on a cluster that is cut from it, and so isn't independent of that hybrid's."], "members": [{"member": "0, (*N)₂(*NH)SiF, bond to *NH (a back bond)", "note": "Its own record lists a doubt. The bond may stay as a dative one, so this is an addition across it.", "r²SCAN+rVV10": 0.67, "CCSD(T) on a cluster": 0.98, "HSE06-D3(BJ)": 0.91, "rev-vdW-DF2": 0.8, "RPBE": 1.8, "ωB97M-V": 0.87}, {"member": "2, (*N)SiF₃, bond to *N (a back bond)", "note": "Its own record lists a doubt. It counts from a form of the surface 0.13 eV below the prepared one.", "r²SCAN+rVV10": -0.21, "CCSD(T) on a cluster": 0.21, "HSE06-D3(BJ)": 0.05, "rev-vdW-DF2": -0.09, "RPBE": 0.99, "ωB97M-V": 0.12}], "agreement": {"margin": 0.03, "all methods but CCSD(T) on a cluster and RPBE": {"on_each_member's_sign": {"agree": 1, "disagree": 1}, "on_each_pair's_order": {"agree": 1, "disagree": 0}}, "all methods": {"on_each_member's_sign": {"agree": 1, "disagree": 1}, "on_each_pair's_order": {"agree": 1, "disagree": 0}}, "HSE06-D3(BJ) against r²SCAN+rVV10": {"on_each_member's_sign": {"agree": 1, "disagree": 1}, "on_each_pair's_order": {"agree": 1, "disagree": 0}, "mean_difference": 0.25, "mean_absolute_difference_as_percent_of_the_mean_size": 56.8, "mean_absolute_difference_in_changes_between_members_as_percent_of_their_mean_size": 2.3}, "rev-vdW-DF2 against r²SCAN+rVV10": {"on_each_member's_sign": {"agree": 2, "disagree": 0}, "on_each_pair's_order": {"agree": 1, "disagree": 0}, "mean_difference": 0.125, "mean_absolute_difference_as_percent_of_the_mean_size": 28.4, "mean_absolute_difference_in_changes_between_members_as_percent_of_their_mean_size": 1.1}, "ωB97M-V against r²SCAN+rVV10": {"on_each_member's_sign": {"agree": 1, "disagree": 1}, "on_each_pair's_order": {"agree": 1, "disagree": 0}, "mean_difference": 0.265, "mean_absolute_difference_as_percent_of_the_mean_size": 60.2, "mean_absolute_difference_in_changes_between_members_as_percent_of_their_mean_size": 14.8}, "CCSD(T) on a cluster against r²SCAN+rVV10": {"on_each_member's_sign": {"agree": 1, "disagree": 1}, "on_each_pair's_order": {"agree": 1, "disagree": 0}, "mean_difference": 0.365, "mean_absolute_difference_as_percent_of_the_mean_size": 83.0, "mean_absolute_difference_in_changes_between_members_as_percent_of_their_mean_size": 12.5}, "RPBE against r²SCAN+rVV10": {"on_each_member's_sign": {"agree": 1, "disagree": 1}, "on_each_pair's_order": {"agree": 1, "disagree": 0}, "mean_difference": 1.17, "mean_absolute_difference_as_percent_of_the_mean_size": 264.8, "mean_absolute_difference_in_changes_between_members_as_percent_of_their_mean_size": 8.0}}}, {"quantity": "the adsorption energy, in eV", "methods_and_checks": ["Plane-wave PAW DFT on slabs in the DFT code, with no zero-point terms. A learned potential proposed the structures, r²SCAN+rVV10 converged them, and any other method is a single point on those. Where 17 saddles from the same search were set against experiments, mostly for small molecules on silicon and metals, r²SCAN+rVV10's energy from the gas was off by 0.38 eV on average (70% of their mean size), and too low in 16. Against seven measured activation energies of eliminations from silanes, halodisilanes and germanes in the gas, r²SCAN+rVV10 with zero-point terms was off by 0.18 eV on average (8%), and missed our mark on the changes between like reactions (0.28 eV off, or about 100% of their mean size). On those molecules ωB97M-V (7%) and CCSD(T) (5%) met our marks. The highest step of one atom's removal didn't predict the measured activation energies of eight whole etches of Si and SiO₂, and missed our mark. Three of those, all by halogens or their atoms, had a stage for which no path to a stable product was found, and the other five were off by 0.8 eV on average (about 80%). RPBE has no dispersion term, so can put a state that dispersion binds, as it does a large adsorbed molecule, far too high. The methods' agreement is therefore also counted without it. A value “on a cluster” is a hybrid's on the slab, corrected to the named method on a cluster that is cut from it, and so isn't independent of that hybrid's."], "members": [{"member": "0, (*N)₂(*NH)SiF, bond to *NH (a back bond)", "note": "Its own record lists a doubt. The bond may stay as a dative one, so this is an addition across it.", "r²SCAN+rVV10": -1.0, "CCSD(T) on a cluster": -0.88, "HSE06-D3(BJ)": -0.92, "rev-vdW-DF2": -0.89, "RPBE": -0.35, "ωB97M-V": -0.9}, {"member": "2, (*N)SiF₃, bond to *N (a back bond)", "note": "Its own record lists a doubt. It counts from a form of the surface 0.13 eV below the prepared one.", "r²SCAN+rVV10": -1.19, "CCSD(T) on a cluster": -1.06, "HSE06-D3(BJ)": -1.1, "rev-vdW-DF2": -1.07, "RPBE": -0.39, "ωB97M-V": -1.08}], "agreement": {"margin": 0.03, "all methods but CCSD(T) on a cluster and RPBE": {"on_each_member's_sign": {"agree": 2, "disagree": 0}, "on_each_pair's_order": {"agree": 1, "disagree": 0}}, "all methods": {"on_each_member's_sign": {"agree": 2, "disagree": 0}, "on_each_pair's_order": {"agree": 1, "disagree": 0}}, "HSE06-D3(BJ) against r²SCAN+rVV10": {"on_each_member's_sign": {"agree": 2, "disagree": 0}, "on_each_pair's_order": {"agree": 1, "disagree": 0}, "mean_difference": 0.085, "mean_absolute_difference_as_percent_of_the_mean_size": 7.8, "mean_absolute_difference_in_changes_between_members_as_percent_of_their_mean_size": 5.3}, "rev-vdW-DF2 against r²SCAN+rVV10": {"on_each_member's_sign": {"agree": 2, "disagree": 0}, "on_each_pair's_order": {"agree": 1, "disagree": 0}, "mean_difference": 0.115, "mean_absolute_difference_as_percent_of_the_mean_size": 10.5, "mean_absolute_difference_in_changes_between_members_as_percent_of_their_mean_size": 5.3}, "ωB97M-V against r²SCAN+rVV10": {"on_each_member's_sign": {"agree": 2, "disagree": 0}, "on_each_pair's_order": {"agree": 1, "disagree": 0}, "mean_difference": 0.105, "mean_absolute_difference_as_percent_of_the_mean_size": 9.6, "mean_absolute_difference_in_changes_between_members_as_percent_of_their_mean_size": 5.3}, "CCSD(T) on a cluster against r²SCAN+rVV10": {"on_each_member's_sign": {"agree": 2, "disagree": 0}, "on_each_pair's_order": {"agree": 1, "disagree": 0}, "mean_difference": 0.125, "mean_absolute_difference_as_percent_of_the_mean_size": 11.4, "mean_absolute_difference_in_changes_between_members_as_percent_of_their_mean_size": 5.3}, "RPBE against r²SCAN+rVV10": {"on_each_member's_sign": {"agree": 2, "disagree": 0}, "on_each_pair's_order": {"agree": 1, "disagree": 0}, "mean_difference": 0.725, "mean_absolute_difference_as_percent_of_the_mean_size": 66.2, "mean_absolute_difference_in_changes_between_members_as_percent_of_their_mean_size": 78.9}}}, {"quantity": "the reaction energy, in eV", "methods_and_checks": ["Plane-wave PAW DFT on slabs in the DFT code, with no zero-point terms. A learned potential proposed the structures, r²SCAN+rVV10 converged them, and any other method is a single point on those. Where 17 saddles from the same search were set against experiments, mostly for small molecules on silicon and metals, r²SCAN+rVV10's energy from the gas was off by 0.38 eV on average (70% of their mean size), and too low in 16. Against seven measured activation energies of eliminations from silanes, halodisilanes and germanes in the gas, r²SCAN+rVV10 with zero-point terms was off by 0.18 eV on average (8%), and missed our mark on the changes between like reactions (0.28 eV off, or about 100% of their mean size). On those molecules ωB97M-V (7%) and CCSD(T) (5%) met our marks. The highest step of one atom's removal didn't predict the measured activation energies of eight whole etches of Si and SiO₂, and missed our mark. Three of those, all by halogens or their atoms, had a stage for which no path to a stable product was found, and the other five were off by 0.8 eV on average (about 80%). RPBE has no dispersion term, so can put a state that dispersion binds, as it does a large adsorbed molecule, far too high. The methods' agreement is therefore also counted without it. A value “on a cluster” is a hybrid's on the slab, corrected to the named method on a cluster that is cut from it, and so isn't independent of that hybrid's."], "members": [{"member": "0, (*N)₂(*NH)SiF, bond to *NH (a back bond)", "note": "Its own record lists a doubt. The bond may stay as a dative one, so this is an addition across it.", "r²SCAN+rVV10": 0.54, "CCSD(T) on a cluster": 0.68, "HSE06-D3(BJ)": 0.65, "rev-vdW-DF2": 0.61, "RPBE": 1.24, "ωB97M-V": 0.64}, {"member": "2, (*N)SiF₃, bond to *N (a back bond)", "note": "Its own record lists a doubt. It counts from a form of the surface 0.13 eV below the prepared one.", "r²SCAN+rVV10": -0.22, "CCSD(T) on a cluster": -0.27, "HSE06-D3(BJ)": -0.15, "rev-vdW-DF2": -0.26, "RPBE": -0.7, "ωB97M-V": -0.16}], "agreement": {"margin": 0.03, "all methods but CCSD(T) on a cluster and RPBE": {"on_each_member's_sign": {"agree": 2, "disagree": 0}, "on_each_pair's_order": {"agree": 1, "disagree": 0}}, "all methods": {"on_each_member's_sign": {"agree": 2, "disagree": 0}, "on_each_pair's_order": {"agree": 1, "disagree": 0}}, "HSE06-D3(BJ) against r²SCAN+rVV10": {"on_each_member's_sign": {"agree": 2, "disagree": 0}, "on_each_pair's_order": {"agree": 1, "disagree": 0}, "mean_difference": 0.09, "mean_absolute_difference_as_percent_of_the_mean_size": 23.7, "mean_absolute_difference_in_changes_between_members_as_percent_of_their_mean_size": 5.3}, "rev-vdW-DF2 against r²SCAN+rVV10": {"on_each_member's_sign": {"agree": 2, "disagree": 0}, "on_each_pair's_order": {"agree": 1, "disagree": 0}, "mean_difference": 0.015, "mean_absolute_difference_as_percent_of_the_mean_size": 14.5, "mean_absolute_difference_in_changes_between_members_as_percent_of_their_mean_size": 14.5}, "ωB97M-V against r²SCAN+rVV10": {"on_each_member's_sign": {"agree": 2, "disagree": 0}, "on_each_pair's_order": {"agree": 1, "disagree": 0}, "mean_difference": 0.08, "mean_absolute_difference_as_percent_of_the_mean_size": 21.1, "mean_absolute_difference_in_changes_between_members_as_percent_of_their_mean_size": 5.3}, "CCSD(T) on a cluster against r²SCAN+rVV10": {"on_each_member's_sign": {"agree": 2, "disagree": 0}, "on_each_pair's_order": {"agree": 1, "disagree": 0}, "mean_difference": 0.045, "mean_absolute_difference_as_percent_of_the_mean_size": 25.0, "mean_absolute_difference_in_changes_between_members_as_percent_of_their_mean_size": 25.0}, "RPBE against r²SCAN+rVV10": {"on_each_member's_sign": {"agree": 2, "disagree": 0}, "on_each_pair's_order": {"agree": 1, "disagree": 0}, "mean_difference": 0.11, "mean_absolute_difference_as_percent_of_the_mean_size": 155.3, "mean_absolute_difference_in_changes_between_members_as_percent_of_their_mean_size": 155.3}}}]}